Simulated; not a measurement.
{"formula": "Fe3Al3Si2", "space_group": "P-1", "property": "surface energy and work function", "of": {"face": "(0 0 1)", "terminations": ["Al, with Si at 0.30 Å beneath it as cut", "Fe, with Si at 0.29 Å beneath it as cut"]}, "method": {"name": "r²SCAN on a slab", "program": "dft"}, "notes": ["The slab's two sides differ, so its energy and stress are their means, and any pair of numbers is in the order of the terminations.", "The slab is bare and stoichiometric. A learned potential (PET-OMat) chose its cut and starting positions, from which r²SCAN relaxed it, with its middle held.", "The remaining notes are on the crystal's structure and ground state.", "r²SCAN puts the magnetic metals Cr, Fe and Co too low in energy beside many of their compounds, so one that has been made can seem unstable, most of all where that element is among its competing phases.", "r²SCAN can give a metal moments that are too large, or that the real one lacks, and can choose the wrong order."], "caution": "Some of these results are doubtful; see the notes after them.", "values": {"mean_surface_energy_J_per_m2": null, "work_function_eV": null}, "structure": {"cell": {"a": 4.656, "b": 6.196, "c": 7.367, "alpha": 103.99, "beta": 99.92, "gamma": 97.73}, "sites": [["Fe", "2i", 0.0701, 0.3286, 0.4204], ["Fe", "2i", 0.1384, 0.3382, 0.0468], ["Fe", "2i", 0.2745, 0.9917, 0.2325], ["Al", "2i", 0.2183, 0.9564, 0.891], ["Al", "2i", 0.2813, 0.0531, 0.5704], ["Al", "2i", 0.4572, 0.6165, 0.6712], ["Si", "2i", 0.0465, 0.6459, 0.2747], ["Si", "2i", 0.4138, 0.6735, 0.0653]], "relaxed_in": "r²SCAN", "starting_structure": "a calculated one from the Alexandria database", "slab": {"atoms": 64, "thickness_A": 14.0, "surface_cell": {"a": 7.23, "b": 8.24, "gamma": 73.7}}}, "ground_state": {"method": "r²SCAN", "program": "dft", "energy_above_hull_meV_per_atom": 95, "magnetic_order": "antiferromagnetic"}, "notes_on_the_results": {"notes": ["The slab, or the cell that it's set against, may not have kept the crystal's state of spins and orbitals. So its figures are unreliable, and none is given as a value.", "The cut breaks 17.5 Fe–Al (2.41 to 2.68 Å), 10.5 Fe–Fe (2.77 to 2.89 Å), 10.5 Fe–Si (2.30 to 2.41 Å), 7.0 Al–Al (2.63 to 2.81 Å), 3.5 Al–Si (2.82 Å) and 3.5 Si–Si (2.51 Å) bonds per nm², besides 7.0 Al–Si (2.88 to 2.99 Å) contacts, for the two new faces together."], "on_the_method": {"known_error": "None applies, since it gives no value."}}, "run_times": {"this_property": ["The learned potential PET-OMat, first guess at the structure, which DFT may not use (32 atoms): 15 s on 4 vCPUs (AMD EPYC).", "The learned potential PET-OMat, screening and relaxations of candidate slabs, 4 runs: from 50 s (at most 96 atoms, 1 face) to 5.8 min (at most 96 atoms, 12 faces) on 16 vCPUs, summing to 11 min.", "r²SCAN relaxation in a fixed cell, 4 runs (spin-polarised, cell with vacuum): from 4.2 min (64 atoms, 20 k-points, 7 steps) to 7.2 min (96 atoms, 15 k-points, 6 steps) on 16 vCPUs (Intel Xeon), summing to 23 min.", "r²SCAN single point, 5 runs (spin-polarised): from 2.3 min (32 atoms, 462 k-points) to 14 min (64 atoms, 56 k-points, cell with vacuum) on 16 vCPUs, summing to 34 min.", "r²SCAN single point, 2 runs (spin-polarised): 10 s (32 atoms, 560 k-points) and 16 s (64 atoms, 56 k-points, cell with vacuum) on one H100 GPU.", "Together these used 18 vCPU-hours and 26 s of an H100.", "These runs were for 4 cuts of its faces together."]}}